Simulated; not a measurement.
{"formula": "Ba3Pd4Ge2", "space_group": "C2/m", "property": "orbital make-up of the electronic states", "method": {"name": "r²SCAN, with Löwdin's projections of the states", "program": "our DFT code", "known_error": "In our tests on 61 crystals, our DFT code and VASP agreed within 0.05 eV on a centre and 1 point on a share nine times in ten, but another choice of orbitals often changes a share by 10 to 60% of itself, and typically moves a centre by 0.1 eV, or by 0.3 for an early metal's d and 0.7 for a metal's p."}, "notes": ["Our DFT code projects the states on free atoms' orbitals, made orthogonal by Löwdin's method, and our own script averages over energy, so counts and shares are approximate.", "A shell's centre is the mean energy of the middle 80% of its filled states, over all its element's atoms, and its marks are the means around their 10% and 90% points. Its count includes its share of the bonds, so a formally empty shell has one too.", "Energies are from the Fermi level, and states are counted down to −12 eV, or −17 for Ba 5p, Ge 4s and Ge 4p. A shell may have gaps between its marks, so its centre is a mean and needn't be a level. Weight in a distant band can pull a mark far out, and the centre too.", "Densities of states are of both spins, and are converged to about 5%, except beside narrow peaks and in dips. Those at the Fermi level are averaged over about 0.1 eV, so beside a steep edge they take in its tail.", "The rest of the states lies in shells that aren't named, such as most elements' outer s, or in no orbital, as between the atoms. Most metals' empty p shells aren't projected on, so their neighbours' counts and shares take in part of that weight.", "The empty d shell of Ba is projected on for the shares, and not for the counts.", "The d shell of Ba is wide enough to take in part of the neighbours' states, so its weight at the Fermi level can be too high.", "These states are calculated without spin–orbit coupling, which would split Ba 5p."], "values": {"filled_shells": {"Ba 5p": {"electrons_per_atom": 6.0, "centre_eV": -13.95, "lower_mark_eV": -14.3, "upper_mark_eV": -13.4}, "Pd 4d": {"electrons_per_atom": 9.5, "centre_eV": -3.0, "lower_mark_eV": -4.4, "upper_mark_eV": -1.8}, "Ge 4s": {"electrons_per_atom": 1.6, "centre_eV": -8.51, "lower_mark_eV": -9.3, "upper_mark_eV": -2.9}, "Ge 4p": {"electrons_per_atom": 3.3, "centre_eV": -2.56, "lower_mark_eV": -4.9, "upper_mark_eV": -0.3}}, "states_at_the_fermi_level_per_eV_per_atom": 0.61, "mean_states_per_eV_per_atom_in_ranges_from_the_fermi_level": {"−1.5 to 0 eV": 0.5, "−0.3 to 0 eV": 0.55, "0 to 0.3 eV": 0.56, "0 to 1.5 eV": 0.54}, "shares_at_the_fermi_level_percent": {"Ge 4p": 34, "Ba 5d": 27, "Pd 4d": 25, "Ge 4s": 2, "the rest": 13}, "states_at_the_fermi_level_per_eV_per_atom_of_its_element": {"Ba 5d": 0.51, "Pd 4d": 0.34, "Ge 4s": 0.042, "Ge 4p": 0.93}}, "structure": {"cell": {"a": 11.535, "b": 4.494, "c": 8.939, "beta": 103.14}, "sites": [["Ba", "2a", 0, 0, 0], ["Ba", "4i", 0.3793, 0, 0.6117], ["Pd", "4i", 0.091, 0, 0.6471], ["Pd", "4i", 0.2637, 0, 0.9156], ["Ge", "4i", 0.317, 0, 0.2089]], "relaxed_in": "r²SCAN", "starting_structure": "a calculated one from the Alexandria database"}, "ground_state": {"method": "r²SCAN", "program": "our DFT code", "energy_above_hull_meV_per_atom": 95, "magnetic_order": "none"}, "notes_on_the_results": {"notes": ["Within 1.5 eV of the Fermi level the density of states, per eV and atom and averaged over about 0.1 eV, is highest (0.78) at +1.10 eV. Within 1.5 eV of the Fermi level it is lowest (0.40) at +0.40 eV."]}, "run_times": {"this_property": ["Our DFT code, r²SCAN single point with density of states, 2 runs (9 atoms, 324 k-points, 2,048-point k-mesh for the density of states): 38 to 54 s each on 16 vCPUs (AMD EPYC).", "Of these, the runs added for the analysis of the shells (methods run: r²SCAN) used 14 vCPU-minutes.", "Of these, the runs added for the analysis of the Fermi level (methods run: r²SCAN) used 10 vCPU-minutes.", "A calculation may also rest on runs that weren't added for it."]}}